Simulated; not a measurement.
{"formula": "NbRu", "space_group": "P4/mmm", "property": "Raman spectrum", "method": {"name": "harmonic modes at Γ, from force constants by perturbation theory in r²SCAN", "program": "The DFT code, with our own scripts for the modes and their symmetries", "known_error": "In our tests on 8 metals, half of 23 measured Raman lines were met within 2.1%, but three were 13 to 15% off."}, "notes": ["The k-points can move a metal's low modes far: in our tests a denser mesh raised one by half in one metal, and made a large imaginary one real in another.", "Wavevectors q are in the reciprocal axes of the conventional cell.", "The remaining notes are on the crystal's structure and ground state.", "A real form can lie above another if it is made at high pressure or temperature. DFT can also misrank two forms, as r²SCAN puts rutile above anatase, and hcp Co above bcc."], "caution": "Some of these results are doubtful; see the notes after them.", "values": {"lines_allowed_by_symmetry": 0, "strongest_line_cm-1": null, "strongest_line_percent_of_area": null, "strongest_line_efficiency_1e-9_per_cm_per_sr": 0, "total_efficiency_1e-9_per_cm_per_sr": 0, "lines": [], "optical_modes_by_where_symmetry_allows_them": {"infrared": "A2u + Eu"}}, "structure": {"cell": {"a": 3.051, "c": 3.39}, "sites": [["Nb", "1a", 0, 0, 0], ["Ru", "1d", 0.5, 0.5, 0.5]], "relaxed_in": "r²SCAN", "starting_structure": "a calculated one from the Materials Project"}, "ground_state": {"method": "r²SCAN", "program": "dft", "energy_above_hull_meV_per_atom": 80, "magnetic_order": "none"}, "notes_on_the_results": {"notes": ["There is no first-order Raman line. Weaker scattering by pairs of phonons isn't calculated.", "Its harmonic spectrum, by frozen waves, has a mode of 158i cm⁻¹ at q = (1/4, 1/4, 1/2), so the crystal may distort at 0 K, and all of this is for the undistorted structure.", "The remaining notes are on the crystal's structure and ground state.", "The crystal lies 80 meV per atom above another structure of this formula, one built by analogy with a form of Nb₅VRu₆, in space group Immm."]}, "run_times": {"this_property": ["r²SCAN DFPT Γ-point phonons with their ground state (2 atoms, 6,300 k-points): 52 s on 16 vCPUs (Intel Xeon)."]}}